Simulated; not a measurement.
{"defect": "a vacancy of O", "place": "9.1 Å from the electrode's outer plane at interface 2, in the monoclinic HfO₂", "stack": "monoclinic HfO₂(010) between Mo(110) electrodes", "series": ["A vacancy of O (4-fold in the interior), in a stack of monoclinic HfO₂(010) between Mo(110) electrodes, by its depth"], "model": "The clean cell has 243 atoms and an area of 107 Å², with sides of 10.6 and 10.2 Å. It repeats the electrode and the oxide with no vacuum, so it's a shorted capacitor with two interfaces, whose outer planes of metal are 21.0 Å apart. The electrode is 5 atomic planes of bcc Mo(110). It's strained by +2.5% and −1.0% in the plane, to fit the oxide, which has r²SCAN's lattice. The oxide has its exact formula, with no further oxygen for the electrode. From interface 1 to 2, its planes of 8 cations have 8, 16, 16, 16, 16, 16, 16 and 8 O atoms before, between and after them. The learned potential PET-MAD annealed its faces from 2200 K, with springs that kept the electrode whole and the layers from mixing. r²SCAN took the lowest of 3 such stacks, tried 14 local disturbances on it (none of the last round lowered it by over 0.06 eV), and relaxed its atoms and period. It is one model, and a real interface has many structures.", "method": "Plane-wave PAW DFT, with waves that fade out about a cutoff of 510 eV and end at 561, a shifted 2×2×1 k-mesh and 0.2 eV of Gaussian smearing, extrapolated to none. The meta-GGA r²SCAN and the screened hybrid HSE06 each relaxed all the atoms, and the meta-GGA LAK is a single point on r²SCAN's structures. Each functional's last run had a search for lower electronic states, and a free spin unless a note says otherwise. A hybrid gives the oxide the widest gap of these, and is the least suited to the metal. The learned potential PET-MAD relaxed 11 starts at this site. r²SCAN relaxed 1 of the resulting forms and the unrelaxed site, and then the lowest with its ions moved as for a higher and a lower charge. HSE06 began from r²SCAN's lowest, from any near rival of another charge, from the unrelaxed site, and with those moves if a level lay near the Fermi level. Before r²SCAN's lowest form was chosen, another learned potential relaxed 64 distortions of the best so far, which gave no new form to try. The lattice is the clean stack's. Every formation energy includes r²SCAN's step to a 4×4×1 mesh, which is +0.00 eV. The oxide's band edges are its bulk's in the same functional, lined up by the potential at its inner atoms. The cell is neutral, so any charge on the defect comes from the electrodes, whose Fermi level sets it. Every value is for this cell's 9.4 × 10¹³ defects per cm², with no correction to a lone defect. Inside the oxide that density favours smaller charges, lowers a positive defect's levels and raises a negative one's. No value has vibrations or temperature.", "known_errors": "Against 10 measured barriers for electrons, in stacks with stoichiometric interfaces, HSE06 was 1.34 eV off on average (42% of their size), mostly too low. That failed our check, as it did no better between like cases than predicting no change. Against 8 measured barriers for electrons, in stacks with oxidised interfaces, HSE06 was 0.80 eV off on average (25% of their size), mostly too low. That failed our check, as it did no better between like cases than predicting no change. A defect's shift of the barrier had the measured sign in 9 of 9 cases in HSE06, as a median over sites, though 7 of those medians were under 0.1 eV. No formation energy or size of a shift was checked. Where this model's barriers differ from a real gate's, a defect inside the oxide can take another charge there, and its energy differs by about its charge times that. In r²SCAN, doubling the cell's area (at one k-point) lowered the formation energies of charged defects inside the oxide by 0.07 to 0.21 eV in HfO₂ (four cases, averaging 3.5% of their mean size) and by 0.4 to 0.5 eV in SiO₂ (three, 23%). It moved two in amorphous Al₂O₃ by −0.1 and +0.7 eV, the second of which had rebuilt the small cell's glass, and two at an interface by up to 0.06 eV. A harder search, from other random starts, agreed within 0.02 eV in 22 of 23 sampled cases, and lowered one O vacancy in a glass by 1.4 eV (23%). Both used only PET-MAD. Further starts from another learned potential lowered 5 of 50 cases by over 0.1 eV, by a median of 0.4 eV (19%) and up to 4.8, and the method says whether this case had those. No search annealed, so a lower form can still be missed, above all in a glass.", "conventions": "A formation energy exchanges atoms with O₂ molecules. Edges and peaks count from the Fermi level, and the near atoms' places from the defect, with z rising through the oxide from interface 1 to 2. The barrier runs from the Fermi level to the oxide's conduction edge, and HSE06's is for its own relaxed stack. The bands' shift fades towards a far electrode because the two are shorted. A peak is one in the density of Kohn–Sham states on the oxide's atoms near the defect, between −5 and +2.8 eV, and isn't a charge transition level. An orbital of both spins that lay wholly on those atoms would count as two states. The defect's charge state counts from the clean site, and is inferred from the count of electrons, the spin and the electrode's gain of Bader electrons, where those agree. Other charge states are given if they were found within 0.7 eV in r²SCAN, or 0.35 in HSE06. The electrode's gain is a tenth to four fifths of the charge, since the oxide's polarisation offsets part of it, and its outer layer can take part. The energy of moving this site's O atom elsewhere is the vacancy's formation energy plus that of the O in its new place, in a separate cell with r²SCAN's structure, so the two don't interact. A negative scavenging energy means that the electrode's interior would take it. An O that is added at the interface often takes another's site and pushes that one along it or into the oxide, so its energy depends on this model's structure.", "the_site_in_the_clean_stack_in_r²SCAN": [{"atom": "O174", "bonds_angstrom": ["Hf 2.16", "Hf 2.16", "Hf 2.23", "Hf 2.25"], "bader_charge": -1.39}], "formation_energy_eV": {"HSE06": 6.47, "LAK": 6.69, "r²SCAN": 6.76}, "inferred_charge_state": {"HSE06": "0", "LAK": "0", "r²SCAN": "0"}, "scavenging_energies_eV": {"between the electrode's inner atoms": {"HSE06": 5.99, "LAK": 6.08, "r²SCAN": 5.99}}, "moving_its_O_to_the_nearer_interface_eV": {"HSE06": 1.75, "LAK": 1.76, "r²SCAN": 1.84}, "electron_barrier_of_the_clean_interface_eV": {"HSE06": 1.49, "LAK": 1.28, "r²SCAN": 1.14}, "agreement_of_the_functionals": {"formation_energy": "the same sign in all, with a spread of 0.29 eV, or 4% of its mean size"}, "relaxed_structure": {"HSE06": {"bonds_angstrom": {"Hf186": {"O178": 2.05, "O202": 2.08, "O190": 2.13, "O192": 2.16, "O196": 2.18, "O170": 2.22}, "Hf160": {"O176": 2.05, "O152": 2.07, "O165": 2.12, "O148": 2.15, "O170": 2.22, "O144": 2.26}, "Hf181": {"O165": 2.03, "O189": 2.06, "O192": 2.14, "O171": 2.15, "O177": 2.17, "O197": 2.19}, "Hf159": {"O143": 2.04, "O167": 2.05, "O171": 2.11, "O154": 2.13, "O144": 2.15, "O149": 2.26}}, "distances_across_the_vacancy_angstrom": {"Hf160–Hf181": {"now": 3.37, "clean": 3.4}, "Hf181–Hf159": {"now": 3.44, "clean": 3.44}, "Hf186–Hf160": {"now": 3.44, "clean": 3.46}, "Hf160–Hf159": {"now": 3.47, "clean": 3.47}, "Hf186–Hf181": {"now": 3.55, "clean": 3.56}, "Hf186–Hf159": {"now": 4.09, "clean": 4.07}}, "largest_move_of_a_host_atom_angstrom": {"within 5 Å": 0.06, "beyond": 0.02}, "near_atoms_angstrom": {"Hf160": [1.22, -1.38, -1.1], "Hf186": [1.31, 0.86, 1.5], "Hf181": [-1.4, -1.38, 1.03], "Hf159": [-1.37, 0.88, -1.58], "O192": [-0.09, -0.47, 2.46], "O165": [-0.54, -2.41, -0.5], "O171": [-2.61, 0.0, -0.1], "O170": [2.62, 0.0, -0.06], "O144": [-0.16, -0.52, -2.67], "O154": [0.4, 1.89, -2.18], "O178": [1.26, 2.6, 0.43], "O167": [-1.37, 2.61, -0.48], "O176": [2.12, -2.42, 0.42], "O191": [-2.24, 1.9, 2.09], "O148": [2.5, -0.51, -2.59], "O202": [0.45, 1.92, 3.07], "O196": [2.55, -0.52, 2.65], "O197": [-2.76, -0.54, 2.52], "O149": [-2.8, -0.52, -2.62], "O177": [-3.17, -2.44, 0.37], "O189": [-1.39, -3.17, 2.06], "O152": [1.22, -3.14, -2.2], "O190": [3.09, 1.88, 2.12], "O143": [-2.27, 1.91, -3.09]}}, "r²SCAN": {"bonds_angstrom": {"Hf186": {"O178": 2.05, "O202": 2.08, "O190": 2.14, "O192": 2.16, "O196": 2.18, "O170": 2.21}, "Hf160": {"O176": 2.05, "O152": 2.08, "O165": 2.12, "O148": 2.15, "O170": 2.22, "O144": 2.25}, "Hf181": {"O165": 2.03, "O189": 2.06, "O192": 2.13, "O171": 2.15, "O177": 2.18, "O197": 2.19}, "Hf159": {"O143": 2.04, "O167": 2.05, "O171": 2.11, "O154": 2.13, "O144": 2.16, "O149": 2.26}}, "distances_across_the_vacancy_angstrom": {"Hf160–Hf181": {"now": 3.36, "clean": 3.39}, "Hf181–Hf159": {"now": 3.43, "clean": 3.43}, "Hf186–Hf160": {"now": 3.43, "clean": 3.45}, "Hf160–Hf159": {"now": 3.46, "clean": 3.46}, "Hf186–Hf181": {"now": 3.55, "clean": 3.56}, "Hf186–Hf159": {"now": 4.08, "clean": 4.06}}, "largest_move_of_a_host_atom_angstrom": {"within 5 Å": 0.07, "beyond": 0.02}}}, "electrons": {"HSE06": {"oxide_edges_nearest_the_defect_in_the_clean_stack_eV": {"valence": -4.2, "conduction": 1.48}, "those_edges_as_the_layer_of_defects_shifts_them_eV": {"valence": -4.21, "conduction": 1.48}, "peaks_that_it_adds_in_that_gap": [{"eV": -1.17, "state": "filled", "states_on_the_near_atoms": 1.8, "mostly_on": ["Hf160", "Hf186", "Hf181", "Hf159"]}], "bader_electrons_gained_by_the_electrode": -0.01, "bader_charges": {"Hf186": 2.54, "Hf160": 2.08, "Hf181": 2.54, "Hf159": 2.62}, "their_changes_from_the_clean_stack": {"Hf186": -0.23, "Hf160": -0.69, "Hf181": -0.23, "Hf159": -0.15}, "spin_on_the_near_atoms_muB": 0.0, "shift_of_the_oxide's_bands_eV_by_distance_from_that_interface": {"4 Å": 0.0, "7 Å": 0.0, "11 Å": 0.0, "14 Å": 0.0, "17 Å": 0.0}}, "LAK": {"oxide_edges_nearest_the_defect_in_the_clean_stack_eV": {"valence": -3.53, "conduction": 1.27}, "those_edges_as_the_layer_of_defects_shifts_them_eV": {"valence": -3.53, "conduction": 1.27}, "peaks_that_it_adds_in_that_gap": [{"eV": -0.97, "state": "filled", "states_on_the_near_atoms": 1.8, "mostly_on": ["Hf160", "Hf186", "Hf181", "Hf159"]}], "bader_electrons_gained_by_the_electrode": 0.01, "bader_charges": {"Hf186": 2.55, "Hf160": 2.04, "Hf181": 2.56, "Hf159": 2.63}, "their_changes_from_the_clean_stack": {"Hf186": -0.23, "Hf160": -0.74, "Hf181": -0.22, "Hf159": -0.14}, "spin_on_the_near_atoms_muB": 0.0, "shift_of_the_oxide's_bands_eV_by_distance_from_that_interface": {"4 Å": 0.0, "7 Å": 0.0, "11 Å": 0.0, "14 Å": 0.0, "17 Å": 0.0}}, "r²SCAN": {"oxide_edges_nearest_the_defect_in_the_clean_stack_eV": {"valence": -3.45, "conduction": 1.13}, "those_edges_as_the_layer_of_defects_shifts_them_eV": {"valence": -3.45, "conduction": 1.13}, "peaks_that_it_adds_in_that_gap": [{"eV": -0.86, "state": "filled", "states_on_the_near_atoms": 1.8, "mostly_on": ["Hf160", "Hf186", "Hf181", "Hf159"]}], "bader_electrons_gained_by_the_electrode": 0.0, "bader_charges": {"Hf186": 2.48, "Hf160": 2.07, "Hf181": 2.49, "Hf159": 2.57}, "their_changes_from_the_clean_stack": {"Hf186": -0.24, "Hf160": -0.65, "Hf181": -0.24, "Hf159": -0.16}, "spin_on_the_near_atoms_muB": 0.0, "shift_of_the_oxide's_bands_eV_by_distance_from_that_interface": {"4 Å": 0.0, "7 Å": 0.0, "11 Å": 0.0, "14 Å": 0.0, "17 Å": 0.0}}}, "run_times": ["search of the defect's forms with the learned potential PET-MAD, 3 runs (242 to 244 atoms): 161 to 276 s each on 16 vCPUs (AMD EPYC, Intel Xeon).", "relaxation with r²SCAN, 18 runs (243 to 244 atoms): 127 to 1,139 s each on 16 vCPUs (AMD EPYC, Intel Xeon).", "single point with r²SCAN, 8 runs (242 to 244 atoms): 264 to 1,558 s each on 32 vCPUs (AMD EPYC, AMD EPYC 9755).", "relaxation with r²SCAN, 4 runs (242 atoms): 680 to 3,156 s each on 32 vCPUs (AMD EPYC, AMD EPYC 9755).", "relaxations with a learned potential, and not DFT, 3 runs (242 to 244 atoms): 5 to 11 s each on one shared H100.", "single point with HSE06, 4 runs (243 to 244 atoms): 216 to 272 s each on one H200.", "relaxation with HSE06, 2 runs (242 to 243 atoms): 42 to 44 s each on one H100.", "relaxation with HSE06, 3 runs (242 atoms): 1,906 to 5,691 s each on 60 vCPUs (AMD EPYC, Intel Xeon).", "single point with HSE06 (242 atoms): 227 s on one H100.", "single point with LAK, 4 runs (242 to 244 atoms): 887 to 1,647 s each on 32 vCPUs (AMD EPYC).", "survey of an interstitial's places with the learned potential PET-MAD, 2 runs (244 atoms): 65 to 165 s each on 16 vCPUs (AMD EPYC, Intel Xeon).", "single point with PBEsol, 3 runs (243 to 244 atoms): 430 to 911 s each on 32 vCPUs (AMD EPYC)."]}